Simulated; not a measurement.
{"material": "Si₀.₅₆₂₅Ge₀.₃₁₂₅Sn₀.₁₂₅/Ge on Ge(001)", "family": "junctions of silicon, germanium and tin", "design": {"substrate": "Ge", "face": "001", "first": "Si0.5625Ge0.3125Sn0.125", "second": "Ge"}, "junction": "Si₀.₅₆₂₅Ge₀.₃₁₂₅Sn₀.₁₂₅/Ge on Ge(001)", "substrate": "Ge", "face": "001", "method": "VASP 6.6.1, with our DFT code for larger cells. Each layer is strained to the substrate's lattice and relaxed in r²SCAN+rVV10. Its band edges are HSE06's, plus the shift that spin–orbit coupling gives the valence edge in r²SCAN. A superlattice of the two, relaxed in r²SCAN, lines them up. An alloy's conduction edge is the centre of its lowest unfolded valley. An alloy's valence edge comes from the centre of its cell's three top levels, split again by the standard three-band formula, with its parents' calculated splitting under this strain and the cell's own strength of spin–orbit coupling. For the first layer, our DFT code then relaxed the small cell and several random ones of 256 atoms in r²SCAN+rVV10, under the same strain, and calculated their levels in HSE06. The random cells' mean edges take the place of the small cell's. They are lined up with that cell by the mean potential at their atoms. The two programs' energies are matched at the small cell's highest filled and lowest empty levels, and our DFT code's unfolded weights are scaled to match VASP's in the small cell. The superlattice, the spin–orbit shift and the structures that are shown are the small cell's. In each random cell, the top levels that the strain leaves within 0.1 eV of the highest are averaged and split again, and a valley's centre leaves out levels over 1 eV above its median.", "check_against_measurements": {"summary": "Against 19 measured junctions on (001), the barrier for holes missed by 0.10 eV on average, which passed narrowly. Most were measured by only one laboratory each, 17 have pure silicon as one side, and only three differ in tin, by up to 10%. The four barriers for electrons all join silicon to alloys with at most 35% germanium, so those in germanium-rich or tin alloys are unchecked, as are junctions of germanium with its tin alloys, the (110) face and the gaps.", "properties": {"barrier for holes": {"bar": "met", "least_change_taken_as_resolved": "0.2 eV"}, "barrier for electrons": {"bar": "missed, with only four measured junctions against the six needed, though those were 0.05 eV off on average", "least_change_taken_as_resolved": "0.2 eV"}}}, "limits": "The atoms are at rest and the interfaces abrupt. Each layer is taken as coherent and uniform, whether or not it could be grown so. This method's gaps are mostly too small, by up to about 0.3 eV in cubic III–V compounds, 0.5 in cubic II–VI ones and 0.9 in ZnO, so it can close a narrow gap that is really open. The random cells' standard errors are only from the scatter between them, and their edges aren't known to have converged with their size. A widely spread valley's centre is only a rough stand-in for a band edge, since real states lie below it. It depends a little on how the two programs' energies are matched, and on how far up its levels are counted. Alloys of very unlike anions can have partly localised states above their valence edge. The check against measurements was made without the larger cells, so it doesn't test that step.", "definition": "A barrier is the step in energy that a carrier meets in passing from the first layer into the second, as the mean of the superlattice's two interfaces. For electrons it is the second layer's conduction edge less the first's, and for holes the first layer's valence edge less the second's.", "barriers_eV": {"HSE06": {"electrons": 0.162, "holes": -0.274}, "HSE06 with spin–orbit coupling": {"electrons": 0.162, "holes": -0.299}}, "alignment_as_calculated": "of type II, with electrons in the first layer and holes in the second, whose edges lie 0.55 eV apart, though its smaller barrier is near enough to zero for the method's error to change the type", "first_layer": {"material": "Si0.5625Ge0.3125Sn0.125", "cell": "one special quasirandom structure of 32 atoms, and 4 random cells of 256 for its edges", "unstrained_a_by_Vegards_law_A": 5.638, "mean_strain_in_plane_percent": 0.21, "strain_along_growth_axis_percent": -0.38, "mean_tensile_stress_in_plane_GPa": 0.6, "mean_bond_lengths_A": {"Ge–Ge": 2.465, "Ge–Sn": 2.589, "Si–Ge": 2.418, "Si–Si": 2.371, "Si–Sn": 2.552, "Sn–Sn": 2.712}, "band_gap_eV": {"HSE06": 0.924, "HSE06 with spin–orbit coupling": 0.852}, "standard_errors_of_the_random_cells_mean_eV": {"valence_edge": 0.006, "conduction_edge": 0.003, "gap": 0.004}, "HSE06_valleys_above_conduction_edge_eV": {"Δ": [0.05, 0.05, 0.0], "X": [0.15, 0.15, 0.12], "L": [0.38, 0.38, 0.38, 0.38], "Γ": [1.22]}, "splitting_of_top_two_valence_bands_from_its_parents_under_this_strain_eV": 0.019, "small_cells_own_highest_level_above_the_valence_edge_eV": 0.067, "structure_before_relaxing": {"cell_A": [[7.99, 0.0, 0.0], [0.0, 7.99, 0.0], [0.0, 0.0, 11.253]], "symbols": ["Ge", "Si", "Si", "Si", "Si", "Si", "Sn", "Si", "Ge", "Si", "Si", "Ge", "Si", "Si", "Si", "Si", "Si", "Ge", "Sn", "Ge", "Si", "Ge", "Sn", "Si", "Ge", "Ge", "Si", "Si", "Si", "Sn", "Ge", "Ge"], "positions_A": [[0.0, 0.0, 0.703], [1.998, 0.0, 2.11], [1.998, 1.998, 3.517], [0.0, 1.998, 4.923], [0.0, 0.0, 6.33], [1.998, 0.0, 7.737], [1.998, 1.998, 9.143], [0.0, 1.998, 10.55], [0.0, 3.995, 0.703], [1.998, 3.995, 2.11], [1.998, 5.993, 3.517], [0.0, 5.993, 4.923], [0.0, 3.995, 6.33], [1.998, 3.995, 7.737], [1.998, 5.993, 9.143], [0.0, 5.993, 10.55], [3.995, 0.0, 0.703], [5.993, 0.0, 2.11], [5.993, 1.998, 3.517], [3.995, 1.998, 4.923], [3.995, 0.0, 6.33], [5.993, 0.0, 7.737], [5.993, 1.998, 9.143], [3.995, 1.998, 10.55], [3.995, 3.995, 0.703], [5.993, 3.995, 2.11], [5.993, 5.993, 3.517], [3.995, 5.993, 4.923], [3.995, 3.995, 6.33], [5.993, 3.995, 7.737], [5.993, 5.993, 9.143], [3.995, 5.993, 10.55]]}, "structure_after_relaxing": {"cell_A": [[7.99, 0.0, 0.0], [0.0, 7.99, 0.0], [0.0, 0.0, 11.233]], "symbols": ["Ge", "Si", "Si", "Si", "Si", "Si", "Sn", "Si", "Ge", "Si", "Si", "Ge", "Si", "Si", "Si", "Si", "Si", "Ge", "Sn", "Ge", "Si", "Ge", "Sn", "Si", "Ge", "Ge", "Si", "Si", "Si", "Sn", "Ge", "Ge"], "positions_A": [[0.073, -0.053, 0.74], [2.021, -0.02, 2.162], [1.977, 1.976, 3.487], [0.157, 1.976, 4.983], [0.058, -0.027, 6.282], [1.995, -0.131, 7.643], [2.003, 1.997, 9.094], [0.038, 1.99, 10.716], [0.057, 4.06, 0.721], [1.995, 4.013, 2.181], [2.025, 6.01, 3.478], [0.028, 6.01, 4.837], [0.144, 4.015, 6.206], [1.997, 4.132, 7.641], [1.968, 6.001, 9.072], [0.071, 6.016, 10.5], [3.925, -0.025, 0.763], [5.967, -0.127, 2.053], [6.018, 1.994, 3.555], [3.848, 1.981, 4.99], [3.944, -0.08, 6.287], [6.0, -0.08, 7.602], [5.978, 1.904, 9.249], [3.947, 1.959, 10.743], [3.94, 4.023, 0.745], [5.996, 4.125, 2.078], [5.963, 6.0, 3.535], [3.963, 6.005, 4.845], [3.855, 4.07, 6.212], [5.995, 4.061, 7.604], [6.021, 6.074, 9.203], [3.918, 6.037, 10.519]]}}, "second_layer": {"material": "Ge", "cell": "four atoms", "unstrained_a_by_Vegards_law_A": 5.65, "mean_strain_in_plane_percent": 0.0, "strain_along_growth_axis_percent": 0.0, "mean_tensile_stress_in_plane_GPa": -0.0, "mean_bond_lengths_A": {"Ge–Ge": 2.447}, "band_gap_eV": {"HSE06": 0.812, "HSE06 with spin–orbit coupling": 0.716}, "HSE06_valleys_above_conduction_edge_eV": {"L": [-0.0, -0.0, 0.0, 0.0], "Γ": [0.09], "Δ": [0.24, 0.24, 0.24], "X": [0.44, 0.44, 0.44]}, "r2SCAN_splitting_of_top_two_valence_bands_eV": 0.0, "structure_before_relaxing": {"cell_A": [[3.995, 0.0, 0.0], [0.0, 3.995, 0.0], [0.0, 0.0, 5.65]], "symbols": ["Ge", "Ge", "Ge", "Ge"], "positions_A": [[0.0, 0.0, 0.706], [1.998, 0.0, 2.119], [1.998, 1.998, 3.531], [0.0, 1.998, 4.944]]}, "structure_after_relaxing": {"cell_A": [[3.995, 0.0, 0.0], [0.0, 3.995, 0.0], [0.0, 0.0, 5.65]], "symbols": ["Ge", "Ge", "Ge", "Ge"], "positions_A": [[0.0, 0.0, 0.706], [1.998, 0.0, 2.119], [1.998, 1.998, 3.531], [0.0, 1.998, 4.944]]}}, "superlattice_before_relaxing": {"cell_A": [[7.99, 0.0, 0.0], [0.0, 7.99, 0.0], [0.0, 0.0, 33.8]], "symbols": ["Ge", "Si", "Si", "Si", "Si", "Si", "Sn", "Si", "Ge", "Si", "Si", "Ge", "Si", "Si", "Si", "Si", "Si", "Ge", "Sn", "Ge", "Si", "Ge", "Sn", "Si", "Ge", "Ge", "Si", "Si", "Si", "Sn", "Ge", "Ge", "Ge", "Si", "Si", "Si", "Ge", "Si", "Si", "Ge", "Si", "Ge", "Sn", "Ge", "Ge", "Ge", "Si", "Si", "Ge", "Ge", "Ge", "Ge", "Ge", "Ge", "Ge", "Ge", "Ge", "Ge", "Ge", "Ge", "Ge", "Ge", "Ge", "Ge", "Ge", "Ge", "Ge", "Ge", "Ge", "Ge", "Ge", "Ge", "Ge", "Ge", "Ge", "Ge", "Ge", "Ge", "Ge", "Ge", "Ge", "Ge", "Ge", "Ge", "Ge", "Ge", "Ge", "Ge", "Ge", "Ge", "Ge", "Ge", "Ge", "Ge", "Ge", "Ge"], "positions_A": [[0.073, 7.938, 0.74], [2.021, 7.97, 2.162], [1.977, 1.976, 3.487], [0.157, 1.976, 4.983], [0.058, 7.963, 6.282], [1.995, 7.859, 7.643], [2.003, 1.997, 9.094], [0.038, 1.99, 10.716], [0.057, 4.06, 0.721], [1.995, 4.013, 2.181], [2.025, 6.01, 3.478], [0.028, 6.01, 4.837], [0.144, 4.015, 6.206], [1.997, 4.132, 7.641], [1.968, 6.001, 9.072], [0.071, 6.016, 10.5], [3.925, 7.965, 0.763], [5.967, 7.864, 2.053], [6.018, 1.994, 3.555], [3.848, 1.981, 4.99], [3.944, 7.91, 6.287], [6.0, 7.91, 7.602], [5.978, 1.904, 9.249], [3.947, 1.959, 10.743], [3.94, 4.023, 0.745], [5.996, 4.125, 2.078], [5.963, 6.0, 3.535], [3.963, 6.005, 4.845], [3.855, 4.07, 6.212], [5.995, 4.061, 7.604], [6.021, 6.074, 9.203], [3.918, 6.037, 10.519], [0.073, 7.938, 11.974], [2.021, 7.97, 13.395], [1.977, 1.976, 14.72], [0.157, 1.976, 16.216], [0.057, 4.06, 11.954], [1.995, 4.013, 13.414], [2.025, 6.01, 14.711], [0.028, 6.01, 16.07], [3.925, 7.965, 11.996], [5.967, 7.864, 13.286], [6.018, 1.994, 14.788], [3.848, 1.981, 16.223], [3.94, 4.023, 11.978], [5.996, 4.125, 13.311], [5.963, 6.0, 14.768], [3.963, 6.005, 16.078], [7.99, 7.99, 17.556], [1.998, 7.99, 18.968], [1.998, 1.998, 20.381], [7.99, 1.998, 21.793], [7.99, 7.99, 23.206], [1.998, 7.99, 24.618], [1.998, 1.998, 26.031], [7.99, 1.998, 27.443], [7.99, 7.99, 28.856], [1.998, 7.99, 30.268], [1.998, 1.998, 31.681], [7.99, 1.998, 33.093], [7.99, 3.995, 17.556], [1.998, 3.995, 18.968], [1.998, 5.993, 20.381], [7.99, 5.993, 21.793], [7.99, 3.995, 23.206], [1.998, 3.995, 24.618], [1.998, 5.993, 26.031], [7.99, 5.993, 27.443], [7.99, 3.995, 28.856], [1.998, 3.995, 30.268], [1.998, 5.993, 31.681], [7.99, 5.993, 33.093], [3.995, 7.99, 17.556], [5.993, 7.99, 18.968], [5.993, 1.998, 20.381], [3.995, 1.998, 21.793], [3.995, 7.99, 23.206], [5.993, 7.99, 24.618], [5.993, 1.998, 26.031], [3.995, 1.998, 27.443], [3.995, 7.99, 28.856], [5.993, 7.99, 30.268], [5.993, 1.998, 31.681], [3.995, 1.998, 33.093], [3.995, 3.995, 17.556], [5.993, 3.995, 18.968], [5.993, 5.993, 20.381], [3.995, 5.993, 21.793], [3.995, 3.995, 23.206], [5.993, 3.995, 24.618], [5.993, 5.993, 26.031], [3.995, 5.993, 27.443], [3.995, 3.995, 28.856], [5.993, 3.995, 30.268], [5.993, 5.993, 31.681], [3.995, 5.993, 33.093]]}, "superlattice_after_relaxing": {"cell_A": [[7.99, 0.0, 0.0], [0.0, 7.99, 0.0], [0.0, 0.0, 33.8]], "symbols": ["Ge", "Si", "Si", "Si", "Si", "Si", "Sn", "Si", "Ge", "Si", "Si", "Ge", "Si", "Si", "Si", "Si", "Si", "Ge", "Sn", "Ge", "Si", "Ge", "Sn", "Si", "Ge", "Ge", "Si", "Si", "Si", "Sn", "Ge", "Ge", "Ge", "Si", "Si", "Si", "Ge", "Si", "Si", "Ge", "Si", "Ge", "Sn", "Ge", "Ge", "Ge", "Si", "Si", "Ge", "Ge", "Ge", "Ge", "Ge", "Ge", "Ge", "Ge", "Ge", "Ge", "Ge", "Ge", "Ge", "Ge", "Ge", "Ge", "Ge", "Ge", "Ge", "Ge", "Ge", "Ge", "Ge", "Ge", "Ge", "Ge", "Ge", "Ge", "Ge", "Ge", "Ge", "Ge", "Ge", "Ge", "Ge", "Ge", "Ge", "Ge", "Ge", "Ge", "Ge", "Ge", "Ge", "Ge", "Ge", "Ge", "Ge", "Ge"], "positions_A": [[0.034, 7.969, 0.728], [2.022, 7.994, 2.109], [1.983, 1.969, 3.483], [0.165, 1.974, 4.982], [0.061, 7.96, 6.273], [1.995, 7.857, 7.636], [2.002, 1.997, 9.087], [0.043, 1.988, 10.717], [0.044, 4.018, 0.743], [1.998, 3.99, 2.171], [2.026, 6.018, 3.434], [0.032, 6.013, 4.813], [0.148, 4.019, 6.193], [1.996, 4.135, 7.634], [1.967, 6.002, 9.062], [0.077, 6.018, 10.49], [3.953, 7.981, 0.725], [5.956, 7.89, 2.062], [6.012, 1.993, 3.588], [3.838, 1.979, 5.001], [3.941, 7.905, 6.283], [6.001, 7.909, 7.596], [5.978, 1.903, 9.25], [3.941, 1.956, 10.744], [3.945, 4.005, 0.74], [5.987, 4.099, 2.089], [5.959, 6.0, 3.518], [3.956, 6.009, 4.825], [3.851, 4.078, 6.203], [5.995, 4.061, 7.596], [6.022, 6.075, 9.198], [3.912, 6.04, 10.51], [0.086, 7.93, 11.976], [2.022, 7.963, 13.43], [1.976, 2.0, 14.727], [0.128, 1.994, 16.183], [0.063, 4.067, 11.944], [1.994, 4.022, 13.413], [2.028, 5.988, 14.759], [0.006, 5.996, 16.098], [3.914, 7.959, 12.0], [5.968, 7.849, 13.265], [6.023, 1.992, 14.73], [3.879, 2.002, 16.177], [3.936, 4.028, 11.97], [5.998, 4.137, 13.289], [5.963, 5.999, 14.766], [3.99, 5.989, 16.108], [8.024, 7.999, 17.534], [2.004, 7.961, 18.98], [2.006, 1.998, 20.361], [7.991, 1.997, 21.773], [7.986, 7.995, 23.203], [1.998, 7.99, 24.619], [1.997, 1.998, 26.04], [7.986, 2.0, 27.458], [7.983, 7.993, 28.875], [1.996, 8.002, 30.276], [1.997, 1.994, 31.716], [7.991, 2.001, 33.141], [8.021, 3.987, 17.526], [2.001, 4.024, 18.976], [1.995, 5.992, 20.413], [7.978, 5.993, 21.798], [7.986, 3.989, 23.203], [1.998, 3.995, 24.618], [1.996, 5.992, 26.041], [7.988, 5.991, 27.463], [7.983, 3.992, 28.884], [2.002, 3.984, 30.284], [2.003, 5.997, 31.666], [8.021, 5.991, 33.094], [3.972, 7.948, 17.528], [5.996, 7.994, 18.922], [5.99, 1.997, 20.351], [4.0, 1.998, 21.783], [4.002, 7.991, 23.204], [5.995, 7.993, 24.626], [5.993, 1.998, 26.04], [3.999, 1.998, 27.453], [3.999, 7.995, 28.873], [5.99, 7.991, 30.305], [5.986, 1.996, 31.732], [3.986, 1.972, 33.153], [3.975, 4.038, 17.533], [5.999, 3.99, 18.923], [6.002, 5.992, 20.346], [4.013, 5.992, 21.788], [4.002, 3.994, 23.204], [5.994, 3.992, 24.625], [5.994, 5.992, 26.04], [3.996, 5.993, 27.458], [3.999, 3.991, 28.872], [5.984, 3.995, 30.31], [5.981, 5.995, 31.732], [3.956, 6.019, 33.129]]}, "run_times": ["r²SCAN+rVV10 relaxation of the 32-atom cell in our DFT code (32 atoms): 19 s on 16 vCPUs (AMD EPYC).", "HSE06 levels of the 32-atom cell in our DFT code (32 atoms): 28 s on 16 vCPUs (AMD EPYC).", "r²SCAN+rVV10 relaxation of a random cell of 256 atoms in our DFT code, 4 runs (256 atoms): 186 to 230 s each on 32 vCPUs (AMD EPYC).", "HSE06 levels of a random cell of 256 atoms in our DFT code, 4 runs (256 atoms): 17 to 33 s each on one H200."]}